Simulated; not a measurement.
{"formula": "Y3Pt2Au", "space_group": "Cmmm", "property": "orbital make-up of the electronic states", "method": {"name": "r²SCAN, with Löwdin's projections of the states", "program": "our DFT code", "known_error": "In our tests on 61 crystals, our DFT code and VASP agreed within 0.05 eV on a centre and 1 point on a share nine times in ten, but another choice of orbitals often changes a share by 10 to 60% of itself, and typically moves a centre by 0.1 eV, or by 0.3 for an early metal's d and 0.7 for a metal's p."}, "notes": ["Our DFT code projects the states on free atoms' orbitals, made orthogonal by Löwdin's method, and our own script averages over energy, so counts and shares are approximate.", "A shell's centre is the mean energy of the middle 80% of its filled states, over all its element's atoms, and its marks are the means around their 10% and 90% points. Its count includes its share of the bonds, so a formally empty shell has one too.", "Energies are from the Fermi level, and states are counted down to −12 eV, or −17 for Y 4d. A shell may have gaps between its marks, so its centre is a mean and needn't be a level. Weight in a distant band can pull a mark far out, and the centre too.", "Densities of states are of both spins, and are converged to about 5%, except beside narrow peaks and in dips. Those at the Fermi level are averaged over about 0.1 eV, so beside a steep edge they take in its tail.", "The rest of the states lies in shells that aren't named, such as most elements' outer s, or in no orbital, as between the atoms. Most metals' empty p shells aren't projected on, so their neighbours' counts and shares take in part of that weight.", "The d shell of Y is wide enough to take in part of the neighbours' states, so its weight in the filled states and at the Fermi level can be too high.", "These states are calculated without spin–orbit coupling, which would split Au 5d and Pt 5d."], "values": {"filled_shells": {"Y 4d": {"electrons_per_atom": 2.1, "centre_eV": -2.9, "lower_mark_eV": -5.4, "upper_mark_eV": -0.4}, "Pt 5d": {"electrons_per_atom": 9.0, "centre_eV": -3.43, "lower_mark_eV": -4.4, "upper_mark_eV": -2.3}, "Au 5d": {"electrons_per_atom": 9.6, "centre_eV": -5.21, "lower_mark_eV": -5.7, "upper_mark_eV": -4.0}}, "states_at_the_fermi_level_per_eV_per_atom": 0.59, "mean_states_per_eV_per_atom_in_ranges_from_the_fermi_level": {"−1.5 to 0 eV": 0.42, "−0.3 to 0 eV": 0.57, "0 to 0.3 eV": 0.59, "0 to 1.5 eV": 0.8}, "shares_at_the_fermi_level_percent": {"Y 4d": 53, "Pt 5d": 13, "Au 5d": 3, "the rest": 31}, "states_at_the_fermi_level_per_eV_per_atom_of_its_element": {"Y 4d": 0.62, "Pt 5d": 0.22, "Au 5d": 0.1}}, "structure": {"cell": {"a": 4.982, "b": 14.874, "c": 3.519}, "sites": [["Y", "2a", 0, 0, 0], ["Y", "4i", 0, 0.3287, 0], ["Pt", "4j", 0, 0.1645, 0.5], ["Au", "2c", 0.5, 0, 0.5]], "relaxed_in": "r²SCAN", "starting_structure": "a calculated one from the Alexandria database"}, "ground_state": {"method": "r²SCAN", "program": "our DFT code", "energy_above_hull_meV_per_atom": 72, "magnetic_order": "none"}, "notes_on_the_results": {"notes": ["Within 1.5 eV of the Fermi level the density of states, per eV and atom and averaged over about 0.1 eV, is highest (1.22) at +1.30 eV. Within 1.5 eV of the Fermi level it is lowest (0.19) at the lower end of that range."]}, "run_times": {"this_property": ["Our DFT code, r²SCAN single point with density of states (6 atoms, 640 k-points, 3,724-point k-mesh for the density of states): 14 s on 16 vCPUs (AMD EPYC)."]}}